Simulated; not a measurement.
{"formula": "LaBi5O9", "space_group": "Cm", "property": "band gap", "method": {"name": "HSE06, without phonons or spin–orbit coupling, but for the values that name the coupling", "program": "dft", "known_error": "In our tests on 150 semiconductors to which it gave 1 to 4 eV, HSE06 missed the measured gap by 0.3 eV on average, and was up to about 1 eV too narrow in ionic ones."}, "notes": ["The change that spin–orbit coupling makes to the gap is from HSE06 made self-consistent with it.", "In our tests on 16 gaps under 4 eV, HSE06 with the coupling was 0.2 eV narrower than measured on average, and it can be 1 eV narrower in an ionic crystal.", "Coordinates of k are in the reciprocal axes of the conventional cell."], "caution": "The crystal's structure or ground state is in some doubt; see the notes after the results.", "structure": {"cell": {"a": 18.819, "b": 3.968, "c": 6.908, "beta": 97.45}, "sites": [["La", "2a", 0, 0, 0], ["Bi", "2a", 0.1577, 0, 0.3979], ["Bi", "2a", 0.3307, 0, 0.0764], ["Bi", "2a", 0.4778, 0, 0.4919], ["Bi", "2a", 0.6626, 0, 0.8857], ["Bi", "2a", 0.8267, 0, 0.6267], ["O", "2a", 0.0484, 0, 0.3526], ["O", "2a", 0.1464, 0, 0.055], ["O", "2a", 0.2764, 0, 0.7711], ["O", "2a", 0.3619, 0, 0.4539], ["O", "2a", 0.4463, 0, 0.1402], ["O", "2a", 0.5516, 0, 0.8506], ["O", "2a", 0.6541, 0, 0.557], ["O", "2a", 0.8605, 0, 0.9573], ["O", "2a", 0.9445, 0, 0.6534]], "relaxed_in": "r²SCAN", "starting_structure": "a calculated one from the Materials Project"}, "values": {"band_gap_eV": 2.28, "gap_type": "direct", "valence_top_at": "zone-boundary point k = (0.5, 0.5, −0.5)", "conduction_bottom_at": "zone-boundary point k = (0.5, 0.5, −0.5)", "least_direct_gap_eV": 2.28, "band_gap_with_spin_orbit_eV": 2.22, "least_direct_gap_with_spin_orbit_eV": 2.22}, "ground_state": {"method": "r²SCAN", "program": "dft", "energy_above_hull_meV_per_atom": 77, "band_gap_eV": 1.67, "band_gap_with_spin_orbit_eV": 1.61, "magnetic_order": "none"}, "notes_on_the_results": {"notes": ["The valence bands are as high at the zone-boundary point k = (0.5, 0.5, 0), to within 0.01 eV.", "The remaining notes are on the crystal's structure and ground state.", "The crystal's relaxation moved far from the starting structure."]}, "run_times": {"this_property": ["HSE06 single point with band energies, 2 runs (15 atoms, bands at 4 k-points): 31 s (25 k-points) and 46 s (36 k-points) on 16 vCPUs (AMD EPYC).", "HSE06+SOC single point with band energies (15 atoms, 25 k-points, bands at 4 k-points): 4.3 min on 16 vCPUs (AMD EPYC).", "Together these used 89 vCPU-minutes."]}}